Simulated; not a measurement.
{"formula": "MnCoP", "space_group": "Pnma", "property": "surface energy and work function", "of": {"face": "(0 0 1)", "termination": "Mn, with P at 0.29 Å beneath it as cut"}, "method": {"name": "r²SCAN on a slab", "program": "dft", "known_error": "In our r²SCAN tests on four faces of Fe and Ni, work functions were 0.25 to 1.0 eV too low, and Fe's mean surface energy matched measurement; other magnets' are untested."}, "notes": ["The slab was started in the crystal's magnetic order, and no other was tried at the face.", "The surface stress is rough: in our test on one face of a metal, it went from 0.8 to 1.9 N/m with the mesh and the thickness.", "The moments are sizes, for each element's outermost atoms, however deep those lie. Each is within a sphere whose radius is about 0.4 of its atom's shortest bond, so a change in that bond at the face changes the value by that alone.", "The cut breaks 29.3 Mn–Co (2.66 to 2.72 Å), 19.6 Mn–P (2.51 Å) and 9.8 Co–P (2.18 Å) bonds per nm², for the two new faces together.", "The slab is bare and stoichiometric. A learned potential (PET-OMat) chose its cut and starting positions, from which r²SCAN relaxed it. A reconstruction may have been missed, and no other thickness was tried.", "The remaining notes are on the crystal's structure and ground state.", "r²SCAN can give a metal moments that are too large, or that the real one lacks, and can choose the wrong order.", "r²SCAN's large moments on Mn made several metals' volumes over 5% too large in our tests."], "values": {"surface_energy_J_per_m2": 1.98, "work_function_eV": 4.29, "tensile_surface_stress_averaged_over_directions_N_per_m": 1.4, "outer_atoms_move_out_from_slab_middle_A": {"Mn": 0.02}, "moment_within_spheres_of_topmost_atoms_μB": {"Mn": 3.84}, "their_moment_within_spheres_in_the_crystal_μB": {"Mn": 3.14}}, "structure": {"cell": {"a": 5.926, "b": 3.45, "c": 6.631}, "sites": [["Mn", "4c", 0.0263, 0.25, 0.1683], ["Co", "4c", 0.1413, 0.25, 0.5659], ["P", "4c", 0.269, 0.25, 0.8748]], "relaxed_in": "r²SCAN", "starting_structure": "a measured one from the Crystallography Open Database", "slab": {"atoms": 24, "thickness_A": 13.3, "surface_cell": {"a": 3.45, "b": 5.93, "gamma": 90.0}}}, "ground_state": {"method": "r²SCAN", "program": "dft", "energy_above_hull_meV_per_atom": 0, "magnetic_order": "ferromagnetic"}, "run_times": {"this_property": ["The learned potential PET-OMat, first guess at the structure, which DFT may not use (12 atoms): 8 s on 4 vCPUs (Intel Xeon).", "The learned potential PET-OMat, screening and relaxations of candidate slabs, 3 runs (at most 96 atoms): from 63 s (1 face) to 2.7 min (13 faces) on 16 vCPUs, summing to 4.9 min.", "r²SCAN relaxation in a fixed cell, 3 runs (spin-polarised, cell with vacuum): from 55 s (24 atoms, 77 k-points, 4 steps) to 3.3 min (60 atoms, 24 k-points, 5 steps) on 16 vCPUs (AMD EPYC), summing to 5.2 min.", "r²SCAN single point, 6 runs (spin-polarised): from 37 s (12 atoms, 1,584 k-points) to 5.0 min (24 atoms, 160 k-points, cell with vacuum) on 16 vCPUs (AMD EPYC), summing to 10 min.", "Together these used 5.5 vCPU-hours.", "These runs were for 3 cuts of its faces together."]}}